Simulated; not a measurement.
{"formula": "MgNiPdF6", "space_group": "P4_2nm", "property": "Bader charges", "method": {"name": "r²SCAN+U (U = 2.4 eV on Ni), with Bader's analysis of the density", "program": "our DFT code", "known_error": "In our tests on over 100 crystals, our DFT code's and VASP's mean charges of an element differed by 0.01 e in the median, and by about 0.3 e at most, in perchlorates, where our DFT code's match a calculation with all the electrons."}, "notes": ["A Bader charge is not an oxidation state: in a salt it's usually smaller, and in an alloy it also counts how the atoms share the space.", "Our own script averages the atoms' charges, and gives any maximum of the density on a bond between two like atoms of a non-metal or metalloid to those atoms.", "The remaining notes are on the crystal's structure and ground state.", "r²SCAN+U can choose the wrong magnetic order, or give one to a crystal that really has none."], "caution": "The crystal's structure or ground state is in some doubt; see the notes after the results.", "values": {"mean_charges_e": {"Mg": 1.8, "Ni": 1.51, "Pd": 1.34, "F": -0.77}, "mean_basin_volumes_Å3": {"Mg": 4.6, "Ni": 8.9, "Pd": 14.6, "F": 13.3}}, "structure": {"cell": {"a": 4.777, "c": 9.474}, "sites": [["Mg", "2a", 0, 0, 0], ["Ni", "2a", 0, 0, 0.3347], ["Pd", "2a", 0, 0, 0.6672], ["F", "4c", 0.1824, 0.1824, 0.1665], ["F", "4c", 0.2031, 0.2031, 0.8461], ["F", "4c", 0.2052, 0.2052, 0.4895]], "relaxed_in": "r²SCAN+U (U = 2.4 eV on Ni)", "starting_structure": "a calculated one from the Alexandria database"}, "ground_state": {"method": "r²SCAN+U", "program": "our DFT code", "energy_above_hull_meV_per_atom": 20, "magnetic_order": "antiferromagnetic"}, "notes_on_the_results": {"notes": ["The remaining notes are on the crystal's structure and ground state.", "The crystal has moments on Pd, which has no U, and in our tests on such compounds the gap in r²SCAN+U was typically a third of HSE06's."]}, "run_times": {"this_property": ["Our DFT code, r²SCAN+U single point with Bader charges (18 atoms, 192 k-points, spin-polarised): 33 s on 16 vCPUs (AMD EPYC)."]}}